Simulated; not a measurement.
{"formula": "Ba2TeSe5", "space_group": "Cm", "property": "surface energy and band edges", "of": {"face": "(0 0 1)", "terminations": ["Te, with BaSe2 at 1.61 Å beneath it as cut", "2 Se, with Ba at 0.09 Å beneath it as cut"]}, "method": {"name": "r²SCAN+rVV10 on a slab, with HSE06 for the band edges that are marked so", "program": "dft", "known_error": "In our tests on ten faces, ionisation energies were on average 0.4 eV off in HSE06 and 0.8 in r²SCAN, and up to 1.1 and 1.7 too low (MgO), and seven faces' affinities 0.3 and 0.4 eV off on average, and up to 0.9 and 1.2; the surface energy is untested."}, "notes": ["The cut breaks 9.3 Ba–Se (3.42 to 3.46 Å) and 4.6 Te–Se (3.01 Å) bonds per nm², for the two new faces together.", "The slab's two sides differ, so its energy and stress are their means, and any pair of numbers is in the order of the terminations.", "The slab is bare and stoichiometric. A learned potential (PET-OMat) chose its cut and starting positions, from which r²SCAN+rVV10 relaxed it, with its middle held. A reconstruction may have been missed.", "The values leave out spin–orbit coupling.", "The remaining notes are on the crystal's structure and ground state.", "Without spin–orbit coupling, a narrow gap in r²SCAN+rVV10 of a compound of Sb, Te, Hg or Tl can be too wide as well as too narrow."], "values": {"mean_surface_energy_J_per_m2": 0.39, "ionisation_energy_eV": [4.35, 4.64], "electron_affinity_eV": [3.7, 3.99], "ionisation_energy_hse06_eV": [4.56, 4.78], "electron_affinity_hse06_eV": [3.56, 3.78], "mean_tensile_surface_stress_averaged_over_directions_N_per_m": 0.6, "outer_atoms_move_out_from_slab_middle_A": [{"Te": 0.06}, {"Se": 0.11}]}, "structure": {"cell": {"a": 11.495, "b": 7.514, "c": 7.654, "beta": 131.79}, "sites": [["Ba", "2a", 0, 0, 0], ["Ba", "2a", 0.5001, 0, 0.4848], ["Te", "2a", 0.1786, 0, 0.7179], ["Se", "2a", 0.6748, 0, 0.2388], ["Se", "4b", 0.2477, 0.257, 0.9993], ["Se", "4b", 0.2557, 0.2514, 0.5007]], "relaxed_in": "r²SCAN+rVV10", "starting_structure": "a calculated one from the Alexandria database", "slab": {"atoms": 32, "thickness_A": 22.8, "surface_cell": {"a": 6.87, "b": 6.87, "gamma": 113.7}}}, "ground_state": {"method": "r²SCAN+rVV10", "program": "dft", "energy_above_hull_meV_per_atom": 30, "magnetic_order": "none"}, "notes_on_the_results": {"notes": ["Another cut of this face gives 0.37 J/m², as the mean of its two sides."]}, "run_times": {"this_property": ["The learned potential PET-OMat, first guess at the structure, which DFT may not use (8 atoms): 9 s on 4 vCPUs (Intel Xeon).", "The learned potential PET-OMat, screening and relaxations of candidate slabs, 4 runs (at most 128 atoms): from 54 s (1 face) to 3.4 min (12 faces) on 16 vCPUs (AMD EPYC), summing to 6.4 min.", "r²SCAN+rVV10 single point, 26 runs: from 13 s (24 atoms, 9 k-points, cell with vacuum) to 3.1 min (32 atoms, 64 k-points, cell with vacuum) on 16 vCPUs, summing to 27 min.", "r²SCAN+rVV10 single point, 6 runs: from 17 s (8 atoms, 150 k-points) to 27 s (8 atoms, 175 k-points) on 4 vCPUs (AMD EPYC), summing to 2.2 min.", "r²SCAN+rVV10 relaxation in a fixed cell, 12 runs (cell with vacuum): from 34 s (24 atoms, 16 k-points, 6 steps) to 3.5 min (32 atoms, 36 k-points, 5 steps) on 16 vCPUs, summing to 16 min.", "r²SCAN+rVV10 single point with band energies, 4 runs (32 atoms, cell with vacuum): from 50 s (25 k-points, bands at 13 k-points) to 1.9 min (64 k-points, bands at 20 k-points) on 16 vCPUs, summing to 5.0 min.", "r²SCAN+rVV10 single point with band energies, 2 runs (8 atoms, bands at 1 k-point): 8 s (4×4×4 k-mesh) and 13 s (100 k-points) on 4 vCPUs (AMD EPYC).", "HSE06 single point with band energies (8 atoms, 4×4×4 k-mesh, bands at 1 k-point): 40 s on 16 vCPUs (AMD EPYC).", "HSE06 single point, 4 runs (24 atoms, 9 k-points, cell with vacuum): 86 s to 1.8 min each on 16 vCPUs, summing to 6.6 min.", "Together these used 17 vCPU-hours.", "These runs were for 8 cuts of its faces together."]}}